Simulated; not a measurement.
{"formula": "Co8Rh", "space_group": "I4/mmm", "property": "magnetic ground state among collinear orders", "method": {"name": "r²SCAN", "program": "dft", "known_error": "On metals of V to Ni other than oxides and halides in our tests, it told rightly whether a magnet has a net moment or is an antiferromagnet in 82 of 96, made strong magnets' net moments 14% too large on average, and gave moments to 13 of 22 that have no magnetic order. Its competing phases and elements may have used any of our builds. Put on one zero, their energies agreed within 0.13 meV per atom in nine of ten, but about one magnetic run in fifty ended in another state."}, "notes": ["The moments are spins alone, and a site's is that within a sphere whose radius is about 0.4 of its atom's shortest bond.", "A label such as Co1 counts that element's sites, in the structure's order.", "Moments that are too large can reverse the polarisation's sign, as they do in iron.", "r²SCAN puts the magnetic metals Cr, Fe and Co too low in energy beside many of their compounds, so one that has been made can seem unstable, most of all where that element is among its competing phases.", "In our tests r²SCAN made most magnetic metals' net moments too large, a few by over half. A weak moment can be several times too large, and even a large one may not be real."], "caution": "Some of these results are doubtful; see the notes after them.", "values": {"magnetic_order": "ferromagnetic", "kind_of_order_is_decided_in_this_method": true, "net_moment_μB_per_formula_unit": 15.92, "magnetisation_T": 1.83, "site_moments_μB": {"Co1": 2.01, "Co2": 1.99, "Rh": 0.85}, "spin_polarisation_at_fermi_level_percent": -61, "list_of_orders": [{"order": "parallel spins", "energy_meV_per_magnetic_atom": 0}, {"order": "spins opposed in half of the Co1–Co1 pairs at 2.46 Å and none of the Co1–Co2 pairs at 2.50 Å (0.3 μB on Rh)", "energy_meV_per_magnetic_atom": 230}, {"order": "spins opposed in all of the Co1–Co1 pairs at 2.46 Å and all of the Co1–Co2 pairs at 2.50 Å", "energy_meV_per_magnetic_atom": 295}]}, "structure": {"cell": {"a": 7.568, "c": 3.547}, "sites": [["Co", "8h", 0.3298, 0.3298, 0], ["Co", "8i", 0.3368, 0, 0], ["Rh", "2a", 0, 0, 0]], "relaxed_in": "r²SCAN", "starting_structure": "a calculated one from the Alexandria database"}, "ground_state": {"method": "r²SCAN", "program": "dft", "energy_above_hull_meV_per_atom": 16}, "notes_on_the_results": {"notes": ["By their coarse meshes of k-points, the list's energies can be several meV off.", "The polarisation is averaged over about 0.1 eV, and is negative since it favours the minority spin.", "This is the lowest state found from 12 collinear starts. The list's distances and energies, per Co, are from rougher runs with fewer k-points, on the structure relaxed from parallel spins. With the two compared states relaxed and with the full k-points, the best other state of short period (spins opposed in all of the Co1–Co1 pairs at 2.46 Å and all of Co1–Co2 at 2.50 Å) lies 278 meV per Co higher. An order that turns over less often, as with two layers up and two down, or unevenly, as with one spin in four, lies closer to parallel spins, at +201 meV per Co with the full k-points, but isn't counted as the best other state. The list leaves out further states, from +308 up.", "The ground state leaves out spin–orbit coupling, which is strong on Rh, and can change or remove the moments, and with them the order and any gap."]}}